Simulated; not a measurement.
{"material": "amorphous Zn₇₁In₂₉ oxide", "family": "amorphous oxide semiconductors", "design": {"base": "Zn", "second": "In", "second_percent": 29, "third": null, "third_percent": 0, "fourth": null, "fourth_percent": 0}, "nominal_atomic_percent": {"In": 13.52, "O": 53.38, "Zn": 33.1}, "method": "One cell of this glass, which learned potentials quenched from the melt and DFT then relaxed. One cell's values scatter about the glass's. Springs kept the hot anions from pairing. So fast a quench leaves more disorder than a real glass has, and the composition may really crystallise or unmix. VASP then calculated the cells in r²SCAN+rVV10 at one k-point, without spin. A learned potential proposes how the ions follow a strain or a field, and directions in which it slides are pinned. That can leave one cell's modulus a fifth too high. The moduli are Voigt's averages, an upper bound. Neighbours are counted within 1.32 times the cation's usual distance to its three nearest anions, and their means are over the cations. The mean bond length averages each kind of bond's median. The formation energy is from the elements' crystals and molecules, with no correction. The electrons' responses are plain r²SCAN's. The spectrum is of independent electrons on a finer mesh, with the empty bands raised by HSE06's shift. Tauc's line is fitted where α is 30,000 to 200,000 per cm, and no gap is given where it ends well below the cells' lowest transitions. The index is at 633 nm, from ε∞ in a finite field, with that spectrum's dispersion.", "check_against_measurements": {"summary": "Against measurements on dense films and bulk glasses of oxides and oxynitrides, this method's mean error, and its root-mean-square error in a change, were: density 1% low and 5% (45 cases); Young's modulus 18% low and 21% (29 cases); index 1% high and 3% (34 cases); dielectric constant κ 3% low and 37% (76 cases); Tauc gap 13% low and 23% (31 cases, and 1 with no value). Over amorphous materials of all sorts, they were 1% high and 2% for 50 bond lengths, and 1% high and 13% for 53 coordination numbers. No formation energy or thermal conductivity was compared.", "properties": {"density": {"bar": "met", "least_change_taken_as_resolved": "12%"}, "Young's modulus": {"bar": "missed, with an error in a change of 21% (23% among films), against a bar of 11% and 64% for predicting no change", "least_change_taken_as_resolved": "26%"}, "refractive index": {"bar": "missed, with an error in a change of 4.1% among films, against a bar of 3.5% and 19% for predicting no change", "least_change_taken_as_resolved": "7%"}, "dielectric constant κ": {"bar": "missed, with an error in a change of 37% (45% among films), against a bar of 15% and 90% for predicting no change", "least_change_taken_as_resolved": "57%"}, "mean bond length": {"bar": "missed, with an error in a change of 2.7% among films, against a bar of 2% and 22% for predicting no change", "least_change_taken_as_resolved": "4%"}, "mean coordination number": {"bar": "missed, with an error in a change of 13% (15% among films), against a bar of 10% and 69% for predicting no change", "least_change_taken_as_resolved": "17%"}}}, "atoms_in_the_cell": {"In": 14, "O": 55, "Zn": 34}, "density_g_per_cm3": 5.941, "youngs_modulus_gpa": 95.148, "mean_coordination": 4.417, "mean_bond_length_angstrom": 2.04, "formation_energy_ev_per_atom": -1.59, "static_dielectric_constant": 12.087, "bulk_modulus_gpa": 100.738, "shear_modulus_gpa": 35.435, "hse06_gap_between_levels_at_gamma_ev": 2.113, "failures": [], "structure_from_the_learned_potential": {"cubic_cell_side_angstrom": 10.994, "positions_angstrom": {"In": [[7.464, 3.474, 7.7], [1.223, 1.495, 9.124], [1.162, 10.384, 0.808], [4.887, 5.362, 7.069], [3.274, 9.067, 6.092], [5.995, 4.196, 10.204], [10.685, 5.135, 3.237], [4.459, 2.185, 7.899], [8.607, 8.181, 5.127], [10.667, 4.109, 8.838], [3.447, 4.451, 3.749], [9.802, 2.78, 5.635], [2.494, 7.294, 2.672], [8.394, 6.725, 8.712]], "O": [[1.379, 3.806, 10.025], [10.22, 2.073, 10.006], [7.2, 9.591, 6.042], [0.532, 3.53, 4.694], [8.029, 0.153, 9.901], [7.115, 6.969, 4.039], [6.826, 6.85, 0.772], [1.644, 8.29, 7.148], [1.751, 1.393, 0.336], [2.011, 8.421, 4.334], [3.88, 7.777, 1.085], [9.57, 6.382, 1.885], [6.762, 0.867, 4.315], [0.533, 0.293, 2.764], [4.332, 6.368, 3.347], [0.628, 5.461, 7.395], [7.16, 8.362, 9.133], [9.157, 5.15, 9.846], [10.593, 3.296, 2.068], [4.581, 9.396, 4.458], [8.317, 6.779, 6.665], [4.499, 4.545, 0.609], [2.873, 2.38, 3.251], [10.952, 0.022, 8.154], [9.309, 4.169, 7.139], [4.691, 1.54, 5.961], [7.38, 3.848, 0.903], [10.197, 9.253, 5.97], [10.408, 6.608, 4.706], [5.059, 10.059, 10.504], [9.07, 9.003, 3.139], [10.072, 9.978, 0.495], [8.506, 1.094, 2.033], [2.047, 10.969, 5.513], [3.183, 1.038, 8.883], [5.39, 1.41, 1.19], [6.234, 2.327, 9.134], [4.62, 9.942, 7.449], [4.913, 7.323, 6.496], [2.912, 6.528, 9.585], [8.337, 1.676, 7.015], [1.928, 9.575, 9.89], [3.34, 4.401, 5.849], [10.013, 8.053, 9.184], [1.775, 5.35, 2.795], [4.183, 4.116, 8.638], [6.482, 9.492, 1.771], [8.708, 3.936, 4.049], [9.87, 0.83, 4.924], [0.614, 2.647, 7.424], [1.136, 8.247, 1.356], [5.553, 3.896, 3.517], [6.654, 5.282, 8.582], [6.334, 4.094, 6.061], [3.021, 10.518, 2.03]], "Zn": [[9.665, 10.857, 3.139], [0.453, 9.15, 8.54], [7.15, 5.067, 4.407], [6.253, 8.535, 10.823], [3.075, 1.462, 4.941], [3.029, 4.725, 10.206], [8.624, 2.998, 2.313], [7.549, 7.922, 2.349], [9.975, 5.848, 6.388], [1.559, 3.983, 6.375], [8.173, 0.21, 5.684], [6.739, 0.292, 2.441], [5.582, 10.679, 5.46], [10.206, 8.207, 1.644], [3.403, 1.374, 1.491], [8.907, 9.417, 9.861], [3.676, 10.17, 9.157], [5.718, 3.201, 1.782], [9.247, 0.943, 8.554], [6.148, 8.693, 7.503], [1.959, 10.252, 3.652], [1.831, 6.673, 8.124], [4.571, 9.588, 1.525], [2.414, 7.899, 10.771], [5.336, 7.609, 4.523], [9.274, 0.826, 0.307], [0.177, 10.912, 6.169], [0.53, 7.998, 5.466], [0.814, 2.178, 3.236], [8.442, 5.521, 0.633], [0.537, 2.957, 0.509], [5.994, 2.549, 4.836], [5.088, 6.274, 1.489], [6.19, 0.655, 10.419]]}}, "structure_relaxed_by_dft": {"cubic_cell_side_angstrom": 10.96, "positions_angstrom": {"In": [[7.447, 3.496, 7.691], [1.202, 1.436, 9.098], [1.168, 10.35, 0.809], [4.853, 5.382, 7.076], [3.271, 9.018, 6.074], [5.979, 4.208, 10.19], [10.659, 5.102, 3.228], [4.445, 2.202, 7.871], [8.577, 8.145, 5.099], [10.647, 4.094, 8.814], [3.439, 4.437, 3.736], [9.759, 2.763, 5.609], [2.504, 7.276, 2.652], [8.341, 6.707, 8.69]], "O": [[1.353, 3.877, 10.047], [10.183, 2.077, 9.959], [7.17, 9.552, 5.995], [0.531, 3.509, 4.684], [7.996, 0.154, 9.864], [7.097, 6.951, 4.001], [6.82, 6.8, 0.737], [1.647, 8.259, 7.142], [1.732, 1.396, 0.326], [2.008, 8.372, 4.33], [3.909, 7.76, 1.075], [9.556, 6.35, 1.866], [6.747, 0.874, 4.293], [0.533, 0.269, 2.756], [4.322, 6.353, 3.351], [0.632, 5.452, 7.376], [7.13, 8.355, 9.109], [9.077, 5.079, 9.78], [10.544, 3.274, 2.078], [4.548, 9.394, 4.415], [8.259, 6.755, 6.641], [4.485, 4.526, 0.64], [2.864, 2.379, 3.241], [10.888, 10.957, 8.128], [9.294, 4.146, 7.115], [4.67, 1.553, 5.938], [7.357, 3.816, 0.897], [10.158, 9.192, 5.972], [10.361, 6.574, 4.683], [5.024, 10.035, 10.475], [9.057, 8.956, 3.126], [10.049, 9.948, 0.493], [8.475, 1.086, 2.02], [2.05, 10.927, 5.517], [3.173, 1.053, 8.856], [5.367, 1.397, 1.187], [6.221, 2.339, 9.114], [4.612, 9.943, 7.404], [4.876, 7.332, 6.465], [3.024, 6.537, 9.518], [8.278, 1.679, 6.971], [1.909, 9.568, 9.848], [3.334, 4.424, 5.834], [9.972, 7.985, 9.202], [1.77, 5.334, 2.781], [4.16, 4.113, 8.625], [6.481, 9.447, 1.758], [8.671, 3.929, 4.051], [9.849, 0.818, 4.9], [0.635, 2.626, 7.42], [1.158, 8.214, 1.329], [5.538, 3.893, 3.519], [6.601, 5.304, 8.563], [6.301, 4.105, 6.061], [3.006, 10.494, 2.021]], "Zn": [[9.625, 10.813, 3.117], [0.423, 9.087, 8.51], [7.106, 5.062, 4.403], [6.197, 8.496, 10.789], [3.042, 1.476, 4.941], [3.026, 4.73, 10.198], [8.574, 2.978, 2.329], [7.564, 7.874, 2.301], [9.931, 5.827, 6.376], [1.569, 3.961, 6.361], [8.148, 0.199, 5.65], [6.711, 0.287, 2.424], [5.547, 10.672, 5.446], [10.197, 8.172, 1.623], [3.388, 1.387, 1.473], [8.864, 9.379, 9.858], [3.662, 10.149, 9.112], [5.701, 3.178, 1.795], [9.189, 0.937, 8.506], [6.133, 8.689, 7.478], [1.972, 10.209, 3.654], [1.872, 6.627, 8.1], [4.569, 9.58, 1.546], [2.465, 7.893, 10.708], [5.339, 7.622, 4.49], [9.247, 0.837, 0.295], [0.176, 10.849, 6.139], [0.537, 7.926, 5.47], [0.802, 2.143, 3.236], [8.446, 5.47, 0.62], [0.526, 2.963, 0.519], [5.997, 2.553, 4.842], [5.104, 6.249, 1.516], [6.16, 0.662, 10.366]]}}, "run_times": ["melt and quench on the learned potential PET-MAD-S 1.6, 6 runs (103 atoms): 2,245 to 2,975 s each on 16 vCPUs (AMD EPYC, Intel Xeon).", "r²SCAN+rVV10 relaxation in VASP, 6 runs (103 atoms): 761 to 2,660 s each on 16 vCPUs (AMD EPYC, Intel Xeon).", "r²SCAN response to a field in VASP, 4 runs (103 atoms): 1,825 to 3,846 s each on 16 vCPUs (AMD EPYC, Intel Xeon).", "r²SCAN+rVV10 force constants in VASP, 4 runs (103 atoms): 1,741 to 3,863 s each on 16 vCPUs (AMD EPYC, Intel Xeon).", "r²SCAN+rVV10 elastic constants in VASP, 6 runs (103 atoms): 1,940 to 18,004 s each on 16 vCPUs (AMD EPYC).", "HSE06 levels in VASP, 4 runs (103 atoms): 259 to 407 s each on 16 vCPUs (AMD EPYC, Intel Xeon).", "r²SCAN optical spectrum in VASP, 4 runs (103 atoms): 1,417 to 1,812 s each on 16 vCPUs (AMD EPYC, Intel Xeon).", "r²SCAN response to a field in VASP (again, by damped steps, as the Born charges had missed their sum rule), 2 runs (103 atoms): 3,273 to 3,525 s each on 16 vCPUs (AMD EPYC, Intel Xeon)."]}